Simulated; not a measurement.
{"formula": "Ba2ZrTiO6", "space_group": "Fm-3m", "property": "barrier to an ion's migration", "of": {"ion": "O", "charge": -2, "mechanism": "vacancy", "path": "the easiest"}, "method": {"name": "HSE06 in a supercell, on paths from nudged elastic bands in the learned potential PET-MAD", "program": "The DFT code, with UPET 0.3.1 and ASE 3.30 for the paths", "known_error": "In our tests on 21 barriers of charged defects in insulators, nearly all of them vacancies, HSE06 missed the measured one by 0.16 eV on average and was too low in 17, where r²SCAN missed by 0.13 eV."}, "notes": ["The barrier is the least energy, above the lowest form of one isolated vacancy, at which the hops that were found join into an endless path. The energy to make the vacancy, its binding to other defects, and zero-point motion are left out.", "The supercell has 80 atoms and repeats every 11.6 Å, with the crystal's lattice held. The vacancy is made by removing O²⁻, against a uniform background charge, so no polaron goes with it. The lattice is r²SCAN's, and HSE06's own could give another barrier. The potential has no notion of charge, so its own energies may be those of another charge.", "The potential's own values come from structures that the learned potential PET-MAD relaxed and DFT didn't. The potential was trained on r²SCAN, and has no notion of charge.", "HSE06 samples the supercell's whole zone with one special k-point.", "Fixed settings of the search for hops, unless a run says otherwise: BFGS relaxes the defect's forms to 0.015 eV/Å or for 150 steps, whichever comes first. A band starts with 5 to 9 images between its ends, and has springs of 1 eV/Å² and the improved tangent. FIRE moves it to 0.3 eV/Å or for 25 steps, and then, with its top image climbing and looser limits for the others, to 0.04 eV/Å or for 80 steps. A band that passes a resting place is split there. A top image that hasn't settled is then moved on its own, by BFGS. A hop is given up if its ends relax to other places, if over 0.12 eV/Å is left on its top image, or if an atom jumps over 2.2 Å between images. In a larger cell BFGS relaxes each form and saddle to 0.01 eV/Å or for 110 steps, with a saddle kept from moving along its band. Any band still running 120 minutes into the search is stopped, and so is any relaxation at 180 minutes.", "Fixed settings of DFT's correction of a hop: it takes up to 10 quasi-Newton steps, which start from the potential's force constants and move no atom over 0.2 Å. They end once the next is predicted to change the energy by under 0.02 eV, or 0.06 after the last that is allowed, and that change is added. A saddle whose first forces reach 0.15 eV/Å (rms) is also tested by a step off it, if any step is left. HSE06 takes its own such steps after the semilocal functional's, from that one's geometry and force constants wherever it has settled the cell.", "The remaining notes are on the crystal's structure and ground state.", "The gap in r²SCAN is typically 20 to 30% too narrow, by our tests."], "caution": "Some of these results are doubtful; see the notes after them.", "values": {"barrier_eV": 0.66, "path_crosses_the_crystal": "in all three directions", "hops_calculated_in_DFT": [{"between": "two O sites", "length_Å": 2.98, "direction": "along ⟨110⟩", "saddle_above_the_lowest_form_eV": 0.62}, {"between": "two O sites", "length_Å": 2.81, "direction": "along ⟨110⟩", "saddle_above_the_lowest_form_eV": 0.66}], "neighbours_of_the_moving_ion": {"at_the_limiting_saddle": "1 Ti at 1.79 Å and 2 Ba at 2.54 Å", "nearest_other_atom_there": "O at 2.66 Å", "nearest_Ti_there_had_they_not_moved": "1.59 Å", "nearest_Ti_when_it_is_on_its_lattice_site": "1 at 1.99 Å"}, "by_the_learned_potential_alone": {"barrier_without_size_correction_eV": 0.98, "energies_along_the_limiting_hop_without_size_correction_eV": [0.0, 0.28, 0.77, 0.98, 0.75, 0.26, 0.0], "limiting_hop_bows_by_Å": 0.2}}, "structure": {"cell": {"a": 8.191}, "sites": [["Ba", "8c", 0.25, 0.25, 0.25], ["Zr", "4a", 0, 0, 0], ["Ti", "4b", 0.5, 0.5, 0.5], ["O", "24e", 0.2573, 0, 0]], "relaxed_in": "r²SCAN", "starting_structure": "a calculated one from the Open Quantum Materials Database"}, "ground_state": {"method": "r²SCAN", "program": "dft", "energy_above_hull_meV_per_atom": 1, "magnetic_order": "none"}, "notes_on_the_results": {"notes": ["The barrier isn't corrected for the strain between the defect and its periodic copies, which is often worth 0.1 eV. The potential's correction, from a cell of 320 atoms (16.4 Å), wasn't applied, since the potential is too far from HSE06 here. By a sum over point charges, the charge's interaction with its copies makes the barrier too high by about 0.4 eV divided by the static permittivity, which wasn't calculated.", "For comparison, r²SCAN by the DFT code puts the limiting saddle 0.76 eV above the same form of the vacancy, in the same supercell, where HSE06 has 0.66. The semilocal functional's forces were already small for the vacancy, which it left as the potential had relaxed it.", "On the vacancy as the potential had relaxed it, HSE06 found forces of 0.12 eV/Å (rms), and took 1 step, which moved atoms by up to 0.02 Å. On the saddle as r²SCAN had relaxed it, HSE06 found forces of 0.08 eV/Å (rms), so small that the gain from relaxing was only estimated.", "In the supercell the potential has 0.98 eV for the saddle that limits its own easiest path, and on the same structures, with no atom moved, a second potential, PET-OMat, has 0.79 eV.", "The search follows a limited number of forms and hops, and can miss a lower path. Of 5 candidate hops, 2 were followed to a saddle."]}, "run_times": {"this_property": ["HSE06 single point, 6 runs: from 7 s (10 atoms, 4×4×4 k-mesh) to 55 s (79 atoms, 1 k-point, charged cell) on 16 vCPUs (AMD EPYC), summing to 4.3 min.", "r²SCAN single point, 5 runs: from 6 s (10 atoms, 4×4×4 k-mesh) to 23 s (79 atoms, 1 k-point, charged cell) on 4 vCPUs (AMD EPYC), summing to 93 s.", "The learned potential PET-MAD, relaxations and nudged elastic bands for a vacancy's hops (79 atoms, at least 2 paths, minima and saddles relaxed again with 319 atoms): 3.2 min on 16 vCPUs (AMD EPYC).", "The learned potential PET-MAD, finite-difference Hessian to precondition DFT's steps, 3 runs (79 atoms): 1.8 to 2.3 min each on 4 vCPUs (AMD EPYC), summing to 6.4 min.", "Together these used 2.5 vCPU-hours."]}}